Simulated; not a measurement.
{"property": "core-level binding energies and their shifts (XPS)", "molecule": "Ni(dmap)2", "molecule_name": "bis(1-dimethylamino-2-propoxo)nickel", "structure_from": "One conformer of a single free molecule, which r²SCAN+rVV10 in our DFT code relaxed from the learned potential OrbMol's. Some such vapours are largely dimers, and some of these compounds may never have been made.", "series": ["Core levels of compounds of Ni, as free molecules, changing the ligands"], "definition": "A binding energy is the energy that takes one electron out of that atom's core shell, with the other electrons relaxed and the nuclei held, as in the main line of an X-ray photoelectron spectrum (XPS). It counts from the vacuum level. A shift is this line less the other, so that a positive one is a higher binding energy. Its initial-state part is the change in the depth of the shell's Kohn–Sham level without a hole, and its final-state part is the rest, which is negative where the hole is better screened. Satellites, multiplets and vibrations are left out.", "method": "Plane-wave PAW DFT in VASP 6.6.1, in r²SCAN, HSE06, RPBE and PBEsol, all on that one structure, with a cutoff of 450 eV, real-space projectors, Gaussian smearing of 0.05 eV and a cube 20 Å wide, with the Coulomb kernel cut off. The PAW files are Ni, O, C, N_GW and H. Each energy is the difference of two self-consistent total energies, with and without the hole (ΔSCF). The hole is spherical and has no spin, and the rest of the core is frozen. The runs have no spin. The electron leaves the molecule. With a hole the bands' fillings are held, with few or no empty bands, so VASP's warnings of too few bands and of their order are expected. The energy is minimised until a step gains under 3 meV, or for at most 40 steps (twice, if those still gain over 30), in PBEsol from the ground state's orbitals, and then in each other functional from the last one's. That aims at the state which grows out of the ground state, though where the hole pulls an empty level down, electrons can drift into it. Charges are Bader's, from critic2, and count the hole's own. They're only a rough guide to a shift, since a hole makes its atom's basin swell, and the border between two atoms of one element moves easily.", "scale": "The calculation gives only differences, so each functional is made to match one measured line of each element, which no shift depends on: Ni 2p3/2 at 852.8 eV from the Fermi level in NiAl (as given by Hsu et al., 1988), with HSE06 made to match r²SCAN on Ni(CO)4 gas instead; O 1s at 539.9 eV in H2O gas (as given by Ozaki et al., 2016); C 1s at 290.84 eV in CH4 gas (as given by Wang and Chong, 2025); N 1s at 405.52 eV in NH3 gas (as given by Jana and Herbert, 2023). ", "known_errors": "Our lab check was on free molecules. r²SCAN missed 90 measured shifts between two gases or two atoms of one by 0.14 eV on average, or 7% of their mean size (HSE06 by 0.16 eV, RPBE by 0.21 eV and PBEsol by 0.17 eV), and by 0.8 at most, and had the right sign in 86 of the 86 of 0.2 eV or more. That met our own marks. It didn't cover all of this molecule's elements. A transition metal's own line in a compound is less sure: r²SCAN missed 6 measured shifts of Ti, Cr, Fe and Co between gases by 0.45 eV on average, or 18% (HSE06 by 0.30 eV). The scale of Ni is set in a metallic crystal, and carries over to other materials less well. On such scales r²SCAN's binding energies of gases were off from measurements by -0.1 to +0.1 eV for Sn, -1.2 to -0.3 eV for Ti, -1.1 to -0.3 eV for Cr, +0.3 to +0.4 eV for Fe and +0.2 to +0.9 eV for Co (at most 0.3%), and no other element was tested. A distance between such a line and another element's has that error too, and shifts between like compounds should be surer. On the molecules by which we chose the PAW files, r²SCAN's shifts differed on average from those of all-electron PySCF, whose whole core relaxes, by 0.08 eV for Ni (8%; 3 molecules; 0.23 eV in the final-state part alone), 0.03 eV for O (2%; 8 molecules; 0.05 eV in the final-state part alone), 0.05 eV for C (1%; 10 molecules; 0.03 eV in the final-state part alone) and 0.04 eV for N (1%; 8 molecules; 0.02 eV in the final-state part alone). A line also depends on its structure: bonds 0.02 Å shorter moved one molecule's Hf 4f by 0.22 eV.", "lines": [{"line": "Ni 2p3/2", "atom": "Ni1", "which_is": "Ni bonded to 2 O and 2 N", "atoms_like_it_with_itself": 1, "bond_lengths_ang": {"O": [1.83, 1.83], "N": [1.92, 1.92]}, "doubt": "The functionals differ by over 1 eV, which is far more than usual.", "binding_energy_eV": {"r²SCAN": 859.04, "HSE06": 860.19, "RPBE": 858.63, "PBEsol": 858.69}, "shifts": [{"from": "free Ni(CO)4's Ni bonded to 4 C", "eV": {"r²SCAN": -2.78, "HSE06": -1.63, "RPBE": -3.02, "PBEsol": -3.08}, "initial-state_part_in_r²SCAN_eV": -3.62, "final-state_part_in_r²SCAN_eV": 0.84}], "in_r²SCAN": {"bader_charge_without_and_with_the_hole_e": [0.88, 1.0]}}, {"line": "O 1s", "atom": "O2", "which_is": "O bonded to C and Ni", "atoms_like_it_with_itself": 2, "bond_lengths_ang": {"C": [1.39], "Ni": [1.83]}, "binding_energy_eV": {"r²SCAN": 535.14, "HSE06": 535.08, "RPBE": 535.07, "PBEsol": 535.35}, "shifts": [{"from": "free H2O's O bonded to 2 H", "eV": {"r²SCAN": -4.76, "HSE06": -4.82, "RPBE": -4.83, "PBEsol": -4.55}, "initial-state_part_in_r²SCAN_eV": -1.98, "final-state_part_in_r²SCAN_eV": -2.78}], "in_r²SCAN": {"bader_charge_without_and_with_the_hole_e": [-1.13, -0.69]}}, {"line": "C 1s", "atom": "C3", "which_is": "C bonded to H, O and 2 C", "atoms_like_it_with_itself": 2, "bond_lengths_ang": {"H": [1.11], "O": [1.39], "C": [1.52, 1.52]}, "binding_energy_eV": {"r²SCAN": 291.0, "HSE06": 291.05, "RPBE": 290.89, "PBEsol": 291.07}, "shifts": [{"from": "free CH4's C bonded to 4 H", "eV": {"r²SCAN": 0.16, "HSE06": 0.21, "RPBE": 0.05, "PBEsol": 0.23}, "initial-state_part_in_r²SCAN_eV": 1.36, "final-state_part_in_r²SCAN_eV": -1.2}], "in_r²SCAN": {"bader_charge_without_and_with_the_hole_e": [0.68, -0.5]}}, {"line": "C 1s", "atom": "C4", "which_is": "C bonded to 3 H and C", "atoms_like_it_with_itself": 2, "bond_lengths_ang": {"H": [1.09, 1.09, 1.09], "C": [1.52]}, "binding_energy_eV": {"r²SCAN": 289.87, "HSE06": 289.87, "RPBE": 289.82, "PBEsol": 289.92}, "shifts": [{"from": "free CH4's C bonded to 4 H", "eV": {"r²SCAN": -0.97, "HSE06": -0.97, "RPBE": -1.02, "PBEsol": -0.92}, "initial-state_part_in_r²SCAN_eV": -0.11, "final-state_part_in_r²SCAN_eV": -0.86}], "in_r²SCAN": {"bader_charge_without_and_with_the_hole_e": [-0.01, -1.09]}}, {"line": "C 1s", "atom": "C5", "which_is": "C bonded to 2 H, N and C", "atoms_like_it_with_itself": 2, "bond_lengths_ang": {"H": [1.09, 1.1], "N": [1.49], "C": [1.52]}, "binding_energy_eV": {"r²SCAN": 290.83, "HSE06": 290.9, "RPBE": 290.74, "PBEsol": 290.87}, "shifts": [{"from": "free CH4's C bonded to 4 H", "eV": {"r²SCAN": -0.01, "HSE06": 0.06, "RPBE": -0.1, "PBEsol": 0.03}, "initial-state_part_in_r²SCAN_eV": 1.2, "final-state_part_in_r²SCAN_eV": -1.21}], "in_r²SCAN": {"bader_charge_without_and_with_the_hole_e": [0.28, -0.76]}}, {"line": "N 1s", "atom": "N6", "which_is": "N bonded to 3 C and Ni", "atoms_like_it_with_itself": 2, "bond_lengths_ang": {"C": [1.47, 1.48, 1.49], "Ni": [1.92]}, "binding_energy_eV": {"r²SCAN": 405.45, "HSE06": 405.57, "RPBE": 405.42, "PBEsol": 405.65}, "shifts": [{"from": "free NH3's N bonded to 3 H", "eV": {"r²SCAN": -0.07, "HSE06": 0.05, "RPBE": -0.1, "PBEsol": 0.13}, "initial-state_part_in_r²SCAN_eV": 1.96, "final-state_part_in_r²SCAN_eV": -2.03}], "in_r²SCAN": {"bader_charge_without_and_with_the_hole_e": [-1.05, -1.11]}}, {"line": "C 1s", "atom": "C7", "which_is": "C bonded to 3 H and N", "atoms_like_it_with_itself": 4, "bond_lengths_ang": {"H": [1.09, 1.09, 1.1], "N": [1.47]}, "binding_energy_eV": {"r²SCAN": 291.03, "HSE06": 291.09, "RPBE": 290.94, "PBEsol": 291.01}, "shifts": [{"from": "free CH4's C bonded to 4 H", "eV": {"r²SCAN": 0.19, "HSE06": 0.25, "RPBE": 0.1, "PBEsol": 0.17}, "initial-state_part_in_r²SCAN_eV": 1.1, "final-state_part_in_r²SCAN_eV": -0.91}], "in_r²SCAN": {"bader_charge_without_and_with_the_hole_e": [0.33, -0.78], "range_of_the_like_atoms'_initial-state_shifts_from_this_one_eV": [0.0, 0.14]}}], "agreement_of_the_functionals": {"shifts_whose_sign_they_agree_on": 3, "shifts_whose_sign_they_disagree_on": 0, "other_shifts_within_0.1_eV_of_zero_in_one_or_more": 4, "their_mean_span": "0.37 eV, or 29% of the shifts' mean size"}, "structure": {"about": "In Å. The atoms with lines are numbered.", "atoms": ["Ni1 0.00 0.00 0.00", "O2 0.99 0.48 1.46", "C3 1.18 -0.58 2.34", "C4 1.52 -0.08 3.73", "C5 -0.09 -1.40 2.34", "N6 -0.50 -1.61 0.92", "C7 0.44 2.80 -0.12", "O -0.97 -0.49 -1.47", "C -0.64 0.25 -2.60", "C -1.76 0.22 -3.62", "C -0.35 1.67 -2.13", "N 0.54 1.58 -0.94", "C 1.95 1.40 -1.34", "H 0.28 -0.14 -3.09", "H -2.67 0.63 -3.18", "H -1.51 0.79 -4.52", "H -1.96 -0.81 -3.91", "H -1.29 2.11 -1.79", "H 0.10 2.32 -2.89", "H 2.30 2.28 -1.90", "H 2.04 0.52 -1.97", "H 2.54 1.26 -0.44", "H -0.60 2.93 0.20", "H 1.06 2.68 0.76", "H 0.75 3.68 -0.70", "C -1.94 -1.90 0.82", "C 0.26 -2.72 0.30", "H 2.02 -1.23 2.01", "H 2.42 0.54 3.69", "H 1.69 -0.90 4.43", "H 0.70 0.54 4.11", "H -0.01 -2.37 2.85", "H -0.88 -0.81 2.81", "H -2.20 -2.00 -0.23", "H -2.17 -2.83 1.36", "H -2.50 -1.08 1.25", "H -0.02 -2.77 -0.75", "H 1.33 -2.53 0.39", "H 0.02 -3.66 0.81"]}, "run_times": ["the ground state of a molecule in VASP, in PBEsol and then RPBE and then r²SCAN and then HSE06 (39 atoms): 799 s on 16 vCPUs (AMD EPYC).", "a core hole of a molecule in VASP, in PBEsol and then RPBE and then r²SCAN and then HSE06, 7 runs (39 atoms): 423 to 662 s each on 16 vCPUs (AMD EPYC, Intel Xeon)."]}